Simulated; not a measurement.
{"formula": "RbTl3Ce2Se6", "space_group": "C2/m", "property": "Bader charges", "method": {"name": "r²SCAN+rVV10, with Bader's analysis of the density", "program": "our DFT code", "known_error": "In our tests on over 100 crystals, our DFT code's and VASP's mean charges of an element differed by 0.01 e in the median, and by about 0.3 e at most, in perchlorates, where our DFT code's match a calculation with all the electrons."}, "notes": ["Sites are numbered by element in the order of the structure's list, and are given only where an element's atoms differ by 0.05 e or more.", "A Bader charge is not an oxidation state: in a salt it's usually smaller, and in an alloy it also counts how the atoms share the space.", "Our own script averages the atoms' charges, and gives any maximum of the density on a bond between two like atoms of a non-metal or metalloid to those atoms.", "The values leave out spin–orbit coupling.", "The remaining notes are on the crystal's structure and ground state.", "r²SCAN leaves the 4f electron of trivalent Ce at the Fermi level, which can make an insulator a metal. A partly filled 4f shell has several states in r²SCAN, and a calculation can end in one that is up to 0.1 eV per atom above the lowest.", "The ground state's two gaps alone don't show whether spin–orbit coupling has inverted the bands.", "With spin–orbit coupling a gap in r²SCAN+rVV10 is usually too narrow, unless the bands are inverted, so it needn't be nearer the real one than the gap without."], "caution": "The crystal's structure or ground state is in some doubt; see the notes after the results.", "structure": {"cell": {"a": 19.616, "b": 4.319, "c": 9.09, "beta": 102.64}, "sites": [["Rb", "2a", 0, 0, 0], ["Tl", "2c", 0, 0, 0.5], ["Tl", "4i", 0.3433, 0, 0.1717], ["Ce", "4i", 0.3278, 0, 0.6676], ["Se", "4i", 0.1758, 0, 0.5568], ["Se", "4i", 0.1823, 0, 0.1272], ["Se", "4i", 0.4675, 0, 0.7203]], "relaxed_in": "r²SCAN+rVV10", "starting_structure": "a calculated one from the Alexandria database"}, "values": {"mean_charges_e": {"Rb": 0.78, "Tl": 0.56, "Ce": 1.82, "Se": -1.02}, "charges_of_unlike_sites_e": {"Se1": -1.04, "Se2": -1.05, "Se3": -0.96}, "mean_basin_volumes_Å3": {"Rb": 27.1, "Tl": 32.4, "Ce": 20.1, "Se": 35.2}}, "ground_state": {"method": "r²SCAN+rVV10", "program": "our DFT code", "energy_above_hull_meV_per_atom": 64, "magnetic_order": "none"}, "notes_on_the_results": {"notes": ["The remaining notes are on the crystal's structure and ground state.", "In r²SCAN+rVV10, a gap as narrow as this crystal's is often half the real one, or less.", "Its Ce comes out tetravalent, with no moment, which is doubtful in a compound without N, O, F or Cl: in our tests Ce was trivalent in all 30 such compounds that had a gap and a measured structure, though most of their formulas ask for that. So the real crystal, if it exists, may have moments on Ce, and then a narrower gap or none, whatever the method's usual error."]}, "run_times": {"this_property": ["Our DFT code, r²SCAN+rVV10 single point with Bader charges (12 atoms, 108 k-points): 26 s on 16 vCPUs (Intel Xeon)."]}}